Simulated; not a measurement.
{"material": "amorphous SiO₂/largely crystalline HfO₂ with an oxide layer of 50% Ga and 50% Y", "family": "dipole layers between amorphous silica and largely crystalline hafnia", "design": {"dopant": "Ga", "codopant": "Y", "share": 50}, "added_cations_1e14_per_cm2": {"Ga": 3.63, "Y": 3.63}, "method": "Learned potentials made this structure. NEP89 quenched the two films, and PET-MAD relaxed them, and then, with every mass set to 25 u, melted the middle of the stack at 5000 K, held it at 3200 K for 4.5 ps, cooled it to 1400 K in 9 ps and then to 100 K, and relaxed it. r²SCAN at 500 eV (PAW, Γ point, dipole correction) then relaxed it for up to 12 steps, towards 0.12 eV/Å. Atoms tagged 0 stayed where the potentials put them, and those tagged 2 moved as one body. The undoped stacks' and crystalline oxides' values were calculated beforehand in the DFT code, with the same PAW files. A threshold shift is the vacuum step of a blank, which is the same stack with a layer of HfO₂, less this stack's.", "check_against_measurements": "This method missed its check: for six elements, differences between mean shifts were 0.32 V off, where 0.25 was allowed and predicting no change gives 0.44. That supports a large change's direction, and not its size. The other quantities are unchecked. No measured shift was compared for Ga. Measured with Y alone, in other stacks: −0.14 V for 0.1 nm of its oxide, and −0.22 V for 0.7 nm (Zheng et al., IEEE Transactions on Electron Devices, 2022).", "limits": "There is no silicon channel, gate metal or fixed charge, and the layer was put at the interface by hand. The potentials have no explicit long-range electrostatics. PET-MAD's energies favour large dipoles more than r²SCAN's do, so it probably exaggerates differences between layers. The slab's free faces can set its gap. The melt's height is fixed by an assumed volume for each oxide, which the added thickness mostly repeats.", "note": "This is one small glass. Its step scatters from glass to glass by 0.6 to 1.2 V, depending on the layer, so only the mean of many is a prediction. A state's shares are as the DFT code divides it among the atoms, and another division would give other shares.", "zero_of_the_shifts": "The blank only adds HfO₂ to HfO₂, which should shift nothing, yet its vacuum step lies 0.26 ± 0.05 V from that of the stack with no layer, for an unknown cause. So the zero of these shifts is unsure by about that much, and those from the blank were mostly more negative than the measured ones. This layer's mean shift is negative from the blank and positive from the stack with no layer, so the calculation doesn't show which way it moves a threshold.", "threshold_shift_of_all_cells_V": {"mean": -0.249, "standard_error": 0.071, "cells": 126, "mean_from_the_stack_with_no_layer": 0.009}, "r2SCAN": {"vacuum_step_hafnia_less_silica_eV": -1.796, "slab_gap_eV": 4.268, "highest_filled_state_shares": {"O": 0.94, "Si": 0.01, "Hf": 0.0, "Y": 0.03, "Ga": 0.03}, "lowest_empty_state_shares": {"O": 0.47, "Si": 0.01, "Hf": 0.45, "Y": 0.04, "Ga": 0.03}, "threshold_shift_V": 0.52, "largest_force_left_eV_per_angstrom": 0.108, "dopants": {"Ga": {"effective_coordination_number": 3.85, "oxygen_bond_angstrom": 1.855, "share_of_its_oxygens_on_Si": 0.53, "share_of_its_oxygens_on_Hf": 0.4}, "Y": {"effective_coordination_number": 5.23, "oxygen_bond_angstrom": 2.269, "share_of_its_oxygens_on_Si": 0.41, "share_of_its_oxygens_on_Hf": 0.76}}, "Si_O_Si_bridges": 39, "oxygens_on_one_Si": 18, "O_O_bonds": 0}, "structure_from_the_learned_potentials": {"cell_angstrom": [10.5, 10.5, 29.0], "elements": "O O O O O O Si O Si Si Si O O O O O Si Si Si O O O O O O Si Si Si O O O Si O O O O Si O O O O Si O O O O Si Si O O Si Si O O Si O O O O O Si Si Si Si O O O Si O O O Si O O Hf O O Hf Hf Hf O O O Hf O O O O Hf O O O Hf O O Hf O O O O Hf O Hf O O Hf O O O O O O Hf Hf Hf O Hf Hf O O O Hf Hf O Hf O O O Hf O Hf O O O O O O O O Hf Hf O O Hf O O Y O O Ga O O O Y Ga O O Ga O O Y Ga Y O", "tags": "01000110010010111010110110011101111010000110111101110000110000011010101022221112112112212212212122211122122221112211111112221112121121212122221111111111111111111111", "positions_angstrom": [[2.609, 7.785, 8.264], [5.115, 4.91, 12.455], [5.663, 5.964, 8.481], [4.306, 8.141, 6.316], [8.296, 1.01, 6.152], [7.52, 8.29, 12.107], [9.318, 4.253, 11.499], [8.242, 5.737, 7.476], [5.286, 4.387, 8.415], [9.533, 2.289, 13.953], [10.488, 8.053, 6.43], [6.395, 3.799, 7.405], [3.658, 2.37, 12.294], [2.153, 3.563, 5.696], [5.53, 3.959, 9.966], [1.326, 9.778, 9.352], [0.861, 0.456, 15.577], [8.825, 5.439, 5.99], [1.281, 8.185, 9.074], [3.838, 4.085, 7.753], [4.926, 0.973, 10.342], [4.021, 5.326, 16.36], [0.274, 1.742, 5.986], [7.724, 4.671, 11.575], [5.39, 5.129, 18.694], [6.728, 1.001, 6.483], [0.624, 3.317, 6.23], [1.326, 5.842, 11.134], [7.58, 7.109, 9.78], [9.966, 0.137, 10.924], [6.477, 1.127, 8.11], [5.804, 0.148, 9.257], [1.895, 9.568, 12.599], [6.79, 9.654, 10.076], [6.262, 2.581, 11.98], [6.797, 8.0, 7.5], [0.627, 3.479, 9.376], [1.538, 8.068, 5.912], [9.853, 0.628, 8.18], [2.889, 5.972, 6.24], [6.051, 10.086, 6.059], [5.164, 4.154, 16.259], [1.042, 1.937, 9.684], [4.785, 4.361, 5.336], [5.263, 0.444, 13.004], [1.579, 4.606, 10.074], [4.989, 1.572, 11.846], [0.26, 0.5, 9.551], [9.567, 6.902, 5.692], [9.631, 3.734, 9.996], [8.182, 8.264, 13.555], [6.719, 8.149, 10.731], [9.976, 4.324, 5.66], [4.895, 9.647, 8.38], [7.15, 6.618, 8.293], [6.222, 2.207, 5.499], [2.603, 5.971, 12.11], [1.116, 7.293, 10.408], [7.487, 4.775, 5.227], [0.604, 3.731, 7.784], [3.409, 4.463, 6.219], [5.507, 8.925, 7.062], [6.265, 3.812, 5.785], [6.192, 4.106, 11.455], [4.466, 7.637, 13.868], [0.049, 7.833, 8.082], [9.685, 3.06, 12.539], [2.859, 7.511, 6.68], [10.36, 5.48, 11.838], [9.984, 9.557, 6.081], [7.357, 9.302, 14.562], [9.77, 0.587, 6.573], [8.892, 3.657, 21.759], [1.899, 8.908, 21.766], [7.142, 10.322, 22.245], [3.642, 1.262, 23.773], [0.057, 2.345, 19.297], [6.544, 0.622, 14.71], [8.944, 3.758, 19.616], [5.394, 2.409, 23.347], [1.909, 10.304, 18.21], [0.14, 4.774, 20.143], [3.647, 8.953, 23.724], [0.13, 7.675, 16.951], [7.46, 5.064, 20.133], [1.895, 6.186, 21.957], [7.145, 6.512, 23.769], [3.687, 7.518, 19.708], [7.143, 5.072, 22.243], [1.894, 3.658, 21.762], [5.406, 7.476, 17.742], [5.397, 3.655, 21.76], [3.643, 10.321, 22.248], [8.658, 4.63, 17.872], [8.893, 8.906, 21.763], [7.156, 6.078, 18.343], [0.145, 6.512, 23.771], [5.392, 0.934, 21.959], [7.144, 1.263, 23.769], [9.718, 8.673, 13.416], [1.136, 4.004, 16.012], [0.322, 5.863, 15.975], [8.893, 2.409, 23.344], [3.645, 3.704, 23.718], [10.43, 7.904, 18.938], [1.896, 7.657, 23.349], [1.894, 0.936, 21.958], [0.143, 1.264, 23.771], [3.646, 6.51, 23.769], [3.659, 9.949, 20.16], [5.425, 10.328, 18.265], [3.421, 4.786, 20.044], [0.144, 10.323, 22.247], [3.644, 5.072, 22.243], [8.907, 8.962, 19.716], [0.216, 10.083, 20.174], [1.773, 3.503, 19.657], [3.546, 6.074, 18.216], [9.825, 3.462, 15.09], [1.962, 4.406, 17.85], [5.118, 3.292, 14.862], [5.395, 7.658, 23.345], [1.894, 2.409, 23.347], [0.143, 8.954, 23.722], [5.344, 8.762, 19.58], [9.009, 10.476, 18.278], [4.934, 2.957, 17.407], [8.894, 0.933, 21.956], [2.022, 8.816, 19.574], [5.392, 8.906, 21.76], [5.063, 3.372, 19.529], [7.147, 10.139, 20.135], [5.395, 6.184, 21.954], [7.037, 2.522, 19.396], [7.141, 8.955, 23.719], [2.075, 7.462, 17.732], [7.144, 3.706, 23.721], [7.013, 1.303, 16.485], [0.141, 3.705, 23.718], [0.144, 5.073, 22.244], [8.894, 7.658, 23.348], [8.895, 6.185, 21.957], [8.568, 7.156, 17.007], [7.161, 0.845, 18.35], [7.786, 6.871, 14.301], [4.991, 9.966, 15.596], [5.855, 7.789, 15.548], [0.691, 1.671, 16.711], [2.47, 0.367, 15.38], [3.86, 3.674, 13.546], [2.335, 3.855, 14.557], [0.273, 9.5, 16.065], [8.081, 1.656, 14.01], [3.553, 9.705, 13.798], [4.304, 6.666, 12.289], [6.539, 5.104, 16.316], [0.12, 1.05, 14.198], [0.277, 0.717, 18.459], [7.286, 7.712, 19.544], [5.223, 7.604, 11.026], [8.617, 5.33, 15.61], [0.182, 9.742, 12.325], [3.716, 0.797, 17.29], [3.382, 2.246, 19.323]]}, "structure_after_r2SCAN": {"cell_angstrom": [10.5, 10.5, 29.0], "elements": "O O O O O O Si O Si Si Si O O O O O Si Si Si O O O O O O Si Si Si O O O Si O O O O Si O O O O Si O O O O Si Si O O Si Si O O Si O O O O O Si Si Si Si O O O Si O O O Si O O Hf O O Hf Hf Hf O O O Hf O O O O Hf O O O Hf O O Hf O O O O Hf O Hf O O Hf O O O O O O Hf Hf Hf O Hf Hf O O O Hf Hf O Hf O O O Hf O Hf O O O O O O O O Hf Hf O O Hf O O Y O O Ga O O O Y Ga O O Ga O O Y Ga Y O", "tags": "01000110010010111010110110011101111010000110111101110000110000011010101022221112112112212212212122211122122221112211111112221112121121212122221111111111111111111111", "positions_angstrom": [[2.609, 7.785, 8.264], [5.162, 4.91, 12.388], [5.663, 5.964, 8.481], [4.306, 8.141, 6.316], [8.296, 1.01, 6.152], [7.571, 8.362, 12.047], [9.352, 4.252, 11.44], [8.242, 5.737, 7.476], [5.286, 4.387, 8.415], [9.632, 2.206, 13.788], [10.488, 8.053, 6.43], [6.395, 3.799, 7.405], [3.708, 2.347, 12.234], [2.153, 3.563, 5.696], [5.567, 3.936, 9.946], [1.329, 9.78, 9.34], [1.015, 0.435, 15.394], [8.825, 5.439, 5.99], [1.281, 8.188, 9.07], [3.838, 4.085, 7.753], [4.94, 0.979, 10.296], [4.24, 5.394, 16.162], [0.274, 1.742, 5.986], [7.767, 4.67, 11.565], [5.575, 5.128, 18.522], [6.728, 1.001, 6.483], [0.624, 3.317, 6.23], [1.345, 5.836, 11.113], [7.608, 7.102, 9.771], [9.977, 0.126, 10.922], [6.477, 1.127, 8.11], [5.819, 0.143, 9.235], [1.955, 9.511, 12.517], [6.831, 9.668, 10.032], [6.318, 2.573, 11.945], [6.797, 8.0, 7.5], [0.631, 3.478, 9.363], [1.538, 8.068, 5.912], [9.853, 0.628, 8.18], [2.889, 5.972, 6.24], [6.051, 10.086, 6.059], [5.32, 4.16, 16.08], [1.028, 1.94, 9.69], [4.785, 4.361, 5.336], [5.352, 0.404, 12.893], [1.59, 4.596, 10.062], [5.043, 1.57, 11.789], [0.259, 0.498, 9.547], [9.567, 6.902, 5.692], [9.623, 3.782, 9.921], [8.275, 8.2, 13.462], [6.756, 8.172, 10.689], [9.976, 4.324, 5.66], [4.895, 9.647, 8.38], [7.15, 6.618, 8.293], [6.222, 2.207, 5.499], [2.639, 5.952, 12.068], [1.121, 7.289, 10.4], [7.487, 4.775, 5.227], [0.604, 3.731, 7.784], [3.409, 4.463, 6.219], [5.507, 8.925, 7.062], [6.265, 3.812, 5.785], [6.246, 4.094, 11.417], [4.504, 7.601, 13.766], [0.049, 7.833, 8.082], [9.757, 3.006, 12.392], [2.859, 7.511, 6.68], [10.389, 5.466, 11.832], [9.984, 9.557, 6.081], [7.496, 9.22, 14.517], [9.77, 0.587, 6.573], [9.081, 3.654, 21.538], [2.088, 8.905, 21.545], [7.331, 10.318, 22.023], [3.831, 1.259, 23.552], [0.238, 2.338, 19.084], [6.661, 0.523, 14.554], [9.146, 3.754, 19.399], [5.583, 2.406, 23.126], [2.098, 10.322, 18.002], [0.331, 4.772, 19.925], [3.836, 8.95, 23.503], [0.294, 7.624, 16.746], [7.667, 5.059, 19.918], [2.084, 6.183, 21.735], [7.334, 6.509, 23.547], [3.852, 7.513, 19.516], [7.332, 5.068, 22.022], [2.083, 3.655, 21.541], [5.567, 7.467, 17.583], [5.586, 3.652, 21.539], [3.832, 10.318, 22.027], [8.864, 4.606, 17.656], [9.082, 8.903, 21.541], [7.346, 6.059, 18.147], [0.334, 6.509, 23.55], [5.581, 0.931, 21.738], [7.333, 1.26, 23.548], [9.826, 8.538, 13.325], [1.204, 3.919, 15.88], [0.452, 5.802, 15.8], [9.082, 2.406, 23.123], [3.834, 3.7, 23.497], [10.601, 7.896, 18.727], [2.085, 7.654, 23.127], [2.083, 0.932, 21.737], [0.332, 1.26, 23.55], [3.835, 6.507, 23.548], [3.839, 9.942, 19.936], [5.611, 10.32, 18.071], [3.592, 4.786, 19.831], [0.333, 10.32, 22.026], [3.833, 5.068, 22.021], [9.08, 8.957, 19.496], [0.393, 10.09, 19.95], [1.968, 3.484, 19.45], [3.722, 6.073, 18.034], [9.893, 3.372, 14.931], [2.147, 4.367, 17.638], [5.224, 3.289, 14.705], [5.584, 7.655, 23.123], [2.083, 2.406, 23.125], [0.332, 8.951, 23.501], [5.52, 8.753, 19.371], [9.18, 10.468, 18.042], [5.06, 2.983, 17.233], [9.083, 0.93, 21.735], [2.201, 8.812, 19.352], [5.581, 8.903, 21.538], [5.253, 3.368, 19.329], [7.34, 10.142, 19.919], [5.584, 6.18, 21.733], [7.221, 2.514, 19.167], [7.33, 8.951, 23.498], [2.244, 7.452, 17.533], [7.333, 3.702, 23.499], [7.074, 1.319, 16.289], [0.33, 3.702, 23.496], [0.333, 5.07, 22.023], [9.084, 7.655, 23.126], [9.084, 6.182, 21.736], [8.742, 7.128, 16.807], [7.342, 0.836, 18.135], [7.821, 6.791, 14.129], [5.096, 9.905, 15.45], [5.931, 7.693, 15.388], [0.809, 1.657, 16.515], [2.621, 0.403, 15.201], [3.925, 3.679, 13.442], [2.419, 3.808, 14.461], [0.461, 9.472, 15.882], [8.212, 1.502, 13.82], [3.642, 9.656, 13.652], [4.338, 6.647, 12.195], [6.716, 5.061, 16.159], [0.247, 0.985, 14.011], [0.448, 0.701, 18.251], [7.474, 7.71, 19.329], [5.255, 7.64, 10.978], [8.76, 5.296, 15.402], [0.239, 9.72, 12.289], [3.915, 0.801, 17.075], [3.572, 2.235, 19.16]]}, "run_times": ["melt and quench of 2 cells with the learned potential PET-MAD, 64 runs (164 atoms): 1,965 to 5,488 s each on 4 vCPUs (AMD EPYC, Intel Xeon).", "r²SCAN relaxation, 127 runs (164 atoms): 103 to 983 s each on 16 vCPUs (AMD EPYC, Intel Xeon).", "HSE06 single point, 4 runs (164 atoms): 441 to 606 s each on 16 vCPUs (AMD EPYC)."]}